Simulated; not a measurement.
{"material": "amorphous SiO₂/largely crystalline HfO₂ with an oxide layer of 50% P and 50% U", "family": "dipole layers between amorphous silica and largely crystalline hafnia", "design": {"dopant": "U", "codopant": "P", "share": 50}, "added_cations_1e14_per_cm2": {"P": 3.63, "U": 3.63}, "method": "Learned potentials made this structure. NEP89 quenched the two films, and PET-MAD relaxed them, and then, with every mass set to 25 u, melted the middle of the stack at 5000 K, held it at 3200 K for 4.5 ps, cooled it to 1400 K in 9 ps and then to 100 K, and relaxed it. r²SCAN at 500 eV (PAW, Γ point, dipole correction) then relaxed it for up to 12 steps, towards 0.12 eV/Å. Atoms tagged 0 stayed where the potentials put them, and those tagged 2 moved as one body. The undoped stacks' and crystalline oxides' values were calculated beforehand in the DFT code, with the same PAW files. A threshold shift is the vacuum step of a blank, which is the same stack with a layer of HfO₂, less this stack's. In trials with P alone, no chain of bonds joined the silica to the hafnia in 3 of 16 cells. The shift of such a cell is that of two separate faces with the oxide between them, and not of a bonded gate stack.", "check_against_measurements": "This method missed its check: for six elements, differences between mean shifts were 0.32 V off, where 0.25 was allowed and predicting no change gives 0.44. That supports a large change's direction, and not its size. The other quantities are unchecked. No measured shift was compared for P. No measured shift was compared for U.", "limits": "There is no silicon channel, gate metal or fixed charge, and the layer was put at the interface by hand. The potentials have no explicit long-range electrostatics. PET-MAD's energies favour large dipoles more than r²SCAN's do, so it probably exaggerates differences between layers. The slab's free faces can set its gap. The melt's height is fixed by an assumed volume for each oxide, which the added thickness mostly repeats.", "note": "This is one small glass. Its step scatters from glass to glass by 0.6 to 1.2 V, depending on the layer, so only the mean of many is a prediction. A state's shares are as the DFT code divides it among the atoms, and another division would give other shares.", "zero_of_the_shifts": "The blank only adds HfO₂ to HfO₂, which should shift nothing, yet its vacuum step lies 0.26 ± 0.05 V from that of the stack with no layer, for an unknown cause. So the zero of these shifts is unsure by about that much, and those from the blank were mostly more negative than the measured ones.", "threshold_shift_of_all_cells_V": {"mean": -0.467, "standard_error": 0.073, "cells": 119, "mean_from_the_stack_with_no_layer": -0.19}, "r2SCAN": {"vacuum_step_hafnia_less_silica_eV": -2.384, "slab_gap_eV": 0.559, "highest_filled_state_shares": {"O": 0.63, "Si": 0.02, "Hf": 0.0, "P": 0.0, "U": 0.35}, "lowest_empty_state_shares": {"O": 0.08, "Si": 0.0, "Hf": 0.0, "P": 0.0, "U": 0.92}, "threshold_shift_V": 0.776, "largest_force_left_eV_per_angstrom": 0.076, "dopants": {"P": {"effective_coordination_number": 3.94, "oxygen_bond_angstrom": 1.536, "share_of_its_oxygens_on_Si": 0.31, "share_of_its_oxygens_on_Hf": 0.5}, "U": {"effective_coordination_number": 3.58, "oxygen_bond_angstrom": 1.943, "share_of_its_oxygens_on_Si": 0.44, "share_of_its_oxygens_on_Hf": 0.12}}, "Si_O_Si_bridges": 41, "oxygens_on_one_Si": 14, "O_O_bonds": 0}, "structure_from_the_learned_potentials": {"cell_angstrom": [10.5, 10.5, 30.0], "elements": "O O O Si O Si O Si O O O Si Si O Si O Si O O Si O O O Si Si O O O Si Si O Si O Si O Si O Si O Si O O Si O Si O O O O Si O O O O O O O O O O Si O Si O Si O O O O O Si O Hf Hf O Hf O O O O O O Hf O Hf Hf O Hf O Hf O O O O O Hf Hf Hf O O Hf O Hf O O O O Hf Hf O O O Hf O O O Hf O O Hf O O O Hf O O O O O O Hf O Hf O O O Hf O O Hf O O Hf O P U U O O O O P O O O O U O O O P O O O O O O O U O P O O O", "tags": "111010011010001111101001000000111001010101100100101101010011110010001110222112122122121111221112111212121121212122121122212221212111212212121221111111111111111111111111111111", "positions_angstrom": [[2.384, 6.01, 9.713], [3.948, 10.182, 18.778], [4.751, 0.195, 9.599], [3.048, 6.274, 8.253], [7.84, 6.37, 10.927], [3.704, 4.766, 5.788], [3.866, 1.414, 7.298], [5.986, 4.416, 13.231], [0.112, 10.283, 12.085], [5.513, 8.206, 5.173], [6.777, 5.728, 13.751], [8.765, 9.824, 6.106], [5.03, 0.634, 8.115], [2.208, 0.648, 5.349], [7.866, 9.631, 14.978], [1.366, 1.25, 13.938], [5.65, 7.282, 8.773], [5.461, 0.984, 12.46], [8.904, 1.836, 9.487], [8.962, 6.721, 6.297], [3.239, 2.087, 10.923], [8.94, 5.704, 7.576], [10.147, 10.12, 5.261], [1.502, 6.452, 11.023], [7.987, 1.631, 8.092], [7.657, 6.452, 5.326], [0.04, 3.918, 8.734], [5.44, 9.821, 7.223], [5.764, 9.775, 5.616], [8.961, 4.293, 8.373], [8.614, 8.776, 11.351], [7.302, 7.958, 11.06], [0.92, 1.458, 8.753], [3.611, 1.467, 5.698], [2.461, 5.691, 5.185], [6.384, 7.318, 13.736], [8.666, 0.412, 7.295], [6.608, 1.403, 13.459], [1.766, 6.825, 7.431], [1.032, 10.336, 8.884], [6.324, 6.992, 7.37], [1.981, 4.02, 12.931], [0.552, 3.918, 12.159], [6.371, 1.542, 8.165], [6.106, 6.777, 5.765], [6.433, 0.317, 17.86], [8.414, 3.063, 7.443], [5.112, 5.533, 5.362], [2.212, 9.98, 9.88], [1.471, 6.856, 5.822], [6.523, 8.288, 9.671], [10.171, 9.692, 9.513], [4.819, 0.511, 5.021], [0.381, 5.294, 11.326], [8.879, 8.308, 6.702], [4.426, 4.755, 13.275], [3.632, 4.993, 7.408], [3.628, 3.132, 5.375], [0.636, 7.808, 11.025], [5.777, 5.805, 9.636], [10.197, 9.146, 11.04], [6.181, 7.833, 12.2], [1.202, 9.896, 5.768], [1.726, 8.403, 5.288], [2.901, 5.296, 13.322], [1.096, 9.805, 7.372], [4.09, 7.516, 8.451], [7.354, 10.024, 5.289], [7.86, 4.347, 9.603], [0.425, 2.672, 11.078], [10.455, 2.443, 9.543], [10.402, 6.494, 5.555], [4.146, 9.398, 24.545], [9.403, 9.393, 24.557], [5.293, 0.645, 24.979], [3.037, 9.45, 20.88], [1.471, 2.339, 19.459], [0.367, 2.393, 23.16], [2.275, 8.584, 19.002], [5.618, 5.897, 23.16], [5.289, 4.148, 24.974], [4.366, 7.846, 20.817], [4.142, 5.894, 24.544], [8.149, 2.393, 22.974], [5.557, 0.97, 19.579], [1.484, 0.645, 23.442], [6.953, 4.182, 21.376], [0.445, 7.483, 19.466], [9.76, 5.801, 19.291], [8.439, 5.836, 20.843], [0.37, 9.394, 23.162], [8.144, 5.896, 22.973], [1.763, 0.55, 21.265], [9.501, 3.979, 20.95], [7.019, 5.76, 19.399], [1.479, 7.644, 23.438], [5.611, 4.183, 19.783], [2.947, 2.349, 20.861], [7.086, 7.709, 21.25], [2.853, 0.65, 24.918], [0.14, 0.83, 18.968], [0.046, 7.639, 24.972], [3.174, 5.987, 20.876], [5.289, 7.645, 24.976], [10.032, 2.262, 15.959], [6.983, 0.565, 21.163], [8.107, 0.645, 24.936], [5.879, 7.412, 19.515], [4.144, 2.394, 24.547], [8.956, 0.302, 17.896], [2.892, 5.891, 22.956], [4.228, 4.183, 21.205], [1.48, 4.143, 23.44], [2.898, 9.406, 22.957], [4.276, 0.628, 21.11], [5.624, 9.398, 23.165], [8.214, 2.428, 20.897], [7.702, 9.133, 16.557], [2.849, 4.146, 24.913], [9.401, 2.39, 24.557], [0.364, 5.892, 23.157], [10.337, 9.431, 19.679], [8.104, 7.645, 24.93], [6.734, 4.145, 23.456], [0.046, 4.142, 24.975], [6.878, 2.556, 19.403], [2.896, 2.392, 22.956], [1.674, 0.144, 17.752], [2.85, 7.647, 24.908], [9.482, 0.925, 20.681], [8.636, 9.375, 20.898], [2.161, 6.384, 17.194], [9.398, 5.891, 24.556], [9.568, 7.563, 21.064], [8.103, 4.144, 24.93], [8.153, 9.402, 22.974], [0.544, 4.189, 19.563], [0.05, 0.642, 24.977], [1.802, 7.71, 21.324], [6.738, 0.646, 23.459], [1.755, 5.834, 19.527], [5.623, 2.395, 23.166], [6.734, 7.646, 23.457], [4.352, 2.544, 19.296], [6.949, 5.217, 10.46], [4.137, 6.839, 16.349], [10.1, 1.31, 13.617], [3.71, 9.262, 12.067], [10.433, 7.6, 17.478], [4.512, 5.844, 19.279], [2.574, 5.922, 14.789], [2.773, 9.605, 17.919], [9.648, 2.81, 18.408], [9.2, 4.624, 16.514], [7.57, 9.021, 19.079], [5.062, 7.56, 14.605], [3.546, 0.39, 11.38], [9.979, 3.471, 13.254], [1.726, 4.093, 21.319], [6.403, 4.347, 11.577], [9.984, 3.4, 16.938], [8.21, 1.394, 12.951], [2.598, 6.449, 12.225], [3.148, 8.918, 16.626], [10.078, 6.518, 14.652], [5.415, 7.825, 17.641], [6.769, 0.316, 14.702], [0.87, 4.074, 17.345], [0.554, 6.221, 16.121], [9.357, 10.129, 14.727], [7.695, 9.983, 17.819], [6.397, 3.006, 13.877], [4.934, 5.206, 16.423], [7.604, 8.222, 14.251]]}, "structure_after_r2SCAN": {"cell_angstrom": [10.5, 10.5, 30.0], "elements": "O O O Si O Si O Si O O O Si Si O Si O Si O O Si O O O Si Si O O O Si Si O Si O Si O Si O Si O Si O O Si O Si O O O O Si O O O O O O O O O O Si O Si O Si O O O O O Si O Hf Hf O Hf O O O O O O Hf O Hf Hf O Hf O Hf O O O O O Hf Hf Hf O O Hf O Hf O O O O Hf Hf O O O Hf O O O Hf O O Hf O O O Hf O O O O O O Hf O Hf O O O Hf O O Hf O O Hf O P U U O O O O P O O O O U O O O P O O O O O O O U O P O O O", "tags": "111010011010001111101001000000111001010101100100101101010011110010001110222112122122121111221112111212121121212122121122212221212111212212121221111111111111111111111111111111", "positions_angstrom": [[2.374, 5.982, 9.704], [3.448, 10.151, 18.842], [4.752, 0.181, 9.594], [3.048, 6.274, 8.253], [7.864, 6.388, 10.894], [3.704, 4.766, 5.788], [3.866, 1.414, 7.298], [6.051, 4.464, 13.246], [0.112, 10.191, 12.174], [5.513, 8.206, 5.173], [6.841, 5.767, 13.792], [8.765, 9.824, 6.106], [5.03, 0.634, 8.115], [2.208, 0.648, 5.349], [7.774, 9.687, 15.034], [1.411, 1.202, 13.927], [5.648, 7.287, 8.768], [5.546, 1.074, 12.406], [8.905, 1.834, 9.488], [8.962, 6.721, 6.297], [3.217, 2.087, 10.893], [8.94, 5.704, 7.576], [10.147, 10.12, 5.261], [1.505, 6.425, 11.012], [7.987, 1.631, 8.092], [7.657, 6.452, 5.326], [0.04, 3.918, 8.734], [5.44, 9.821, 7.223], [5.764, 9.775, 5.616], [8.961, 4.293, 8.373], [8.612, 8.785, 11.346], [7.304, 7.965, 11.051], [0.925, 1.458, 8.751], [3.611, 1.467, 5.698], [2.461, 5.691, 5.185], [6.414, 7.344, 13.753], [8.666, 0.412, 7.295], [6.65, 1.462, 13.443], [1.766, 6.825, 7.431], [1.056, 10.336, 8.889], [6.324, 6.992, 7.37], [2.101, 3.968, 12.856], [0.628, 3.855, 12.169], [6.371, 1.542, 8.165], [6.106, 6.777, 5.765], [5.867, 0.225, 17.821], [8.414, 3.063, 7.443], [5.112, 5.533, 5.362], [2.211, 9.968, 9.904], [1.471, 6.856, 5.822], [6.515, 8.293, 9.672], [10.186, 9.727, 9.549], [4.819, 0.511, 5.021], [0.415, 5.25, 11.376], [8.879, 8.308, 6.702], [4.49, 4.815, 13.313], [3.632, 4.993, 7.408], [3.628, 3.132, 5.375], [0.613, 7.764, 11.016], [5.785, 5.805, 9.634], [10.202, 9.118, 11.043], [6.205, 7.81, 12.21], [1.202, 9.896, 5.768], [1.726, 8.403, 5.288], [2.948, 5.282, 13.257], [1.096, 9.805, 7.372], [4.09, 7.516, 8.451], [7.354, 10.024, 5.289], [7.865, 4.337, 9.612], [0.384, 2.632, 11.098], [10.454, 2.437, 9.534], [10.402, 6.494, 5.555], [3.697, 9.327, 24.574], [8.954, 9.322, 24.586], [4.844, 0.574, 25.008], [2.576, 9.39, 20.901], [0.999, 2.253, 19.502], [-0.082, 2.322, 23.189], [1.838, 8.5, 19.002], [5.169, 5.826, 23.189], [4.84, 4.077, 25.003], [3.902, 7.797, 20.862], [3.693, 5.824, 24.573], [7.7, 2.322, 23.003], [5.101, 0.901, 19.597], [1.035, 0.574, 23.471], [6.498, 4.11, 21.406], [0.007, 7.421, 19.453], [9.317, 5.749, 19.33], [7.995, 5.781, 20.867], [-0.079, 9.324, 23.19], [7.695, 5.826, 23.002], [1.314, 0.47, 21.315], [9.037, 3.899, 20.945], [6.583, 5.702, 19.432], [1.03, 7.573, 23.467], [5.157, 4.117, 19.818], [2.496, 2.275, 20.883], [6.637, 7.654, 21.278], [2.404, 0.579, 24.946], [-0.343, 0.787, 18.884], [-0.403, 7.569, 25.001], [2.716, 5.933, 20.896], [4.84, 7.575, 25.004], [10.053, 2.103, 16.064], [6.548, 0.501, 21.204], [7.658, 0.575, 24.964], [5.432, 7.351, 19.577], [3.694, 2.324, 24.576], [8.362, 0.418, 17.956], [2.443, 5.821, 22.984], [3.768, 4.107, 21.233], [1.031, 4.072, 23.468], [2.449, 9.335, 22.986], [3.836, 0.569, 21.142], [5.175, 9.327, 23.194], [7.758, 2.349, 20.937], [7.376, 9.14, 16.572], [2.4, 4.076, 24.942], [8.952, 2.32, 24.585], [-0.085, 5.821, 23.185], [9.839, 9.37, 19.56], [7.655, 7.575, 24.959], [6.285, 4.075, 23.485], [-0.403, 4.071, 25.003], [6.428, 2.474, 19.436], [2.447, 2.322, 22.985], [1.207, 0.047, 17.743], [2.401, 7.576, 24.936], [9.054, 0.876, 20.648], [8.197, 9.334, 20.896], [2.101, 6.27, 17.138], [8.949, 5.82, 24.584], [9.112, 7.532, 21.064], [7.654, 4.074, 24.959], [7.704, 9.332, 23.003], [0.109, 4.14, 19.596], [-0.399, 0.571, 25.006], [1.333, 7.647, 21.335], [6.289, 0.576, 23.488], [1.327, 5.778, 19.517], [5.174, 2.324, 23.195], [6.284, 7.575, 23.486], [3.9, 2.474, 19.332], [6.965, 5.232, 10.448], [3.922, 6.915, 16.26], [10.136, 1.227, 13.642], [3.804, 9.3, 12.107], [10.248, 7.331, 17.418], [4.089, 5.792, 19.357], [2.505, 5.895, 14.72], [2.328, 9.536, 17.936], [9.286, 2.852, 18.325], [9.097, 4.491, 16.239], [7.088, 9.031, 19.103], [5.079, 7.567, 14.635], [3.583, 0.413, 11.391], [10.149, 3.411, 13.365], [1.27, 4.038, 21.342], [6.44, 4.39, 11.599], [9.818, 3.327, 16.894], [8.254, 1.383, 12.962], [2.633, 6.449, 12.191], [2.776, 8.907, 16.638], [10.108, 6.633, 14.588], [5.03, 7.843, 17.721], [6.72, 0.389, 14.711], [0.641, 4.072, 17.409], [0.452, 6.026, 16.032], [9.28, 10.197, 14.909], [7.184, 9.981, 17.827], [6.461, 3.056, 13.892], [4.812, 5.341, 16.466], [7.608, 8.291, 14.258]]}, "run_times": ["melt and quench of 2 cells with the learned potential PET-MAD, 64 runs (174 atoms): 2,369 to 5,615 s each on 4 vCPUs (AMD EPYC, Intel Xeon).", "r²SCAN relaxation, 128 runs (174 atoms): 483 to 8,116 s each on 16 vCPUs (AMD EPYC, Intel Xeon).", "HSE06 single point, 4 runs (174 atoms): 619 to 844 s each on 16 vCPUs (AMD EPYC)."]}